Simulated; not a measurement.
{"formula": "VMnRuGa", "space_group": "F-43m", "property": "plasma frequency and Fermi velocity", "method": {"name": "r²SCAN", "program": "The DFT code and BoltzTraP2 26.3.1", "known_error": "In our tests on 28 metals, its plasma frequencies missed the measured ones by 13% in the median and were mostly too high, most of all in the magnets Fe and FeSn, at 1.7 and 2.6 times the measured."}, "notes": ["BoltzTraP2 interpolated the bands from 213 irreducible k-points. The sums over the Fermi surface are at 300 K, without spin–orbit coupling, averaged over magnetic domains. The plasma frequency is Drude's, unscreened. All electrons are taken to have one mean free path λ, which isn't calculated. Correlations that make electrons heavier are left out.", "These are the figures of the magnetic order that is given, and can change much with that order.", "The remaining notes are on the crystal's structure and ground state.", "r²SCAN can give a metal moments that are too large, or that the real one lacks, and can choose the wrong order."], "caution": "The crystal's structure or ground state is in some doubt; see the notes after the results.", "structure": {"cell": {"a": 5.97}, "sites": [["V", "4a", 0, 0, 0], ["Mn", "4c", 0.25, 0.25, 0.25], ["Ru", "4d", 0.75, 0.75, 0.75], ["Ga", "4b", 0.5, 0.5, 0.5]], "relaxed_in": "r²SCAN", "starting_structure": "a calculated one from the Open Quantum Materials Database"}, "values": {"plasma_frequency_eV": 1.86, "rms_fermi_velocity_1e5_m_per_s": 2.02, "resistivity_times_mean_free_path_1e-16_ohm_m2": 30.8}, "ground_state": {"method": "r²SCAN", "program": "dft", "energy_above_hull_meV_per_atom": 90, "magnetic_order": "antiferromagnetic"}, "notes_on_the_results": {"notes": ["On their own k-mesh, these sums have 0.43 states per eV and atom at the Fermi level.", "The remaining notes are on the crystal's structure and ground state.", "In its magnetic order, a distortion strains the crystal by up to 1.2% and shifts atoms by up to 0.04 Å, which is averaged out in the structure that is given."]}, "run_times": {"this_property": ["r²SCAN single point with band energies, 3 runs (8 atoms, 2,048 k-points, spin-polarised): from 23 s (bands at 98 k-points) to 45 s (bands at 320 k-points) on 16 vCPUs (AMD EPYC), summing to 1.7 min.", "BoltzTraP2, band interpolation and Boltzmann transport, 2 runs (8 atoms, 12 bands): 7 s (98 irreducible k-points) and 7 s (213 irreducible k-points) on 4 vCPUs (AMD EPYC).", "Together these used 28 vCPU-minutes."]}}